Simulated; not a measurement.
{"formula": "Cs3SbSe3", "space_group": "P2_13", "property": "spin–orbit splittings at the band edges", "method": {"name": "r²SCAN with spin–orbit coupling", "program": "dft", "known_error": "In our tests on 11 semiconductors with no atom heavier than tellurium, r²SCAN's split-off energies were typically 5% under the measured ones (in Carrier and Wei, arXiv:cond-mat/0403409), while its gaps are usually too narrow, and its spin splittings have had only one test against measurement (Sakano et al., arXiv:1205.3005)."}, "notes": ["The bands, and so the gap, were made self-consistent with spin–orbit coupling, with no atom moved.", "Coordinates of k are in the reciprocal axes of the conventional cell.", "The remaining notes are on the crystal's structure and ground state.", "The gap in r²SCAN+rVV10 is typically 20 to 30% too narrow, by our tests."], "structure": {"cell": {"a": 10.542}, "sites": [["Cs", "4a", 0.0707, 0.0707, 0.0707], ["Cs", "4a", 0.3119, 0.3119, 0.3119], ["Cs", "4a", 0.8187, 0.8187, 0.8187], ["Sb", "4a", 0.5289, 0.5289, 0.5289], ["Se", "12b", 0.0059, 0.2031, 0.3984]], "relaxed_in": "r²SCAN+rVV10", "starting_structure": "a measured one from the Crystallography Open Database"}, "values": {"r²SCAN_gap_without_the_coupling_eV": 2.61, "r²SCAN_gap_with_the_coupling_eV": 2.53, "valence_top_at": "near k = (0.42, 0, 0)", "conduction_bottom_at": "near k = (0.17, 0.17, 0.17)", "valence_spin_splitting_meV": 12, "valence_spin_splitting_coefficient_α_eV_Å": 0.15, "conduction_spin_splitting_meV": 28}, "ground_state": {"method": "r²SCAN+rVV10", "program": "dft", "energy_above_hull_meV_per_atom": 0, "magnetic_order": "none"}, "notes_on_the_results": {"notes": ["Without the coupling, neither edge is a threefold level that lies clear of the other bands, so no split-off energy is given.", "Spins at the valence edge: the band's two branches lie 12 meV apart. The edge lies 0.050 Å⁻¹ from X, where time reversal makes them meet, and 4.7 meV higher than the band there. Near X they part by 2αk, with a linear coefficient α of 0.15 eV Å along [1 0 0] and next to nothing across it. The spins keep mostly to one axis, along [1 0 0]. Their component along it makes up 100% of their squared length, with each direction of k weighted by its splitting squared. The points that are equivalent to it, or nearly, have other axes, and over them all the share is 33%. Rashba's pattern makes up 0% of the spins' squared length, with the same weights.", "Spins at the conduction edge: the band's two branches lie 28 meV apart. The edge lies 0.172 Å⁻¹ from Γ, where time reversal makes them meet, and 61 meV lower than the band there. That is more than the splitting, so the edge has been moved by something else, and no linear coefficient describes it. Close to Γ the band's branches part by 2αk, with α of 0.50 eV Å in every direction, which doesn't count as the edge's."]}, "run_times": {"this_property": ["r²SCAN single point, 2 runs (28 atoms): 25 s (3×3×3 k-mesh) and 31 s (32 k-points) on 4 vCPUs (AMD EPYC).", "r²SCAN single point with band energies, 3 runs (28 atoms, 3×3×3 k-mesh): from 25 s (bands at 14 k-points) to 31 s (bands at 19 k-points) on 16 vCPUs (AMD EPYC), summing to 84 s.", "r²SCAN+SOC single point with band energies (28 atoms, 3×3×3 k-mesh, with a search for the band edges over many further k-points): 4.4 min on 16 vCPUs (AMD EPYC).", "Together these used 97 vCPU-minutes."]}}